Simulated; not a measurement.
{"formula": "Rb2GaNp3O12", "space_group": "C2/m", "property": "electric field gradients and quadrupole couplings", "method": {"name": "r²SCAN+U (U = 1 eV on Np)", "program": "dft", "known_error": "In our tests on 74 crystals, none a known magnet or with a U, 83 quadrupole couplings lay typically 10% from the measured ones, but small ones can be far off, and in four salts with nearly degenerate d orbitals Fe's Mössbauer splittings were mostly 1.6 to 3 times too large."}, "notes": ["The gradients are for atoms at rest. Vzz is the tensor's principal value of largest size. A coupling is the size of eQVzz/h, for the isotope's tabulated quadrupole moment Q (Stone, IAEA, INDC(NDS)-0833, 2021). A site's number counts its element's sites in the structure's order.", "Spin–orbit coupling is left out, which can move the gradients at and beside Np. In our tests it moved some heavy elements' by next to nothing, and Bi's in Bi₂Se₃ by over half.", "The gradients are those of the magnetic state, whose order, uneven filling of the orbitals or slight distortion can give a site a gradient or an asymmetry that the structure's symmetry forbids. Where it makes a site's atoms differ, the largest is given. An NQR line leaves out the hyperfine field of that order, which would split it.", "The remaining notes are on the crystal's structure and ground state.", "The ground state's moments on neptunium are the spins alone, without the orbital moments that spin–orbit coupling brings. The real moments on neptunium, and their order, may be quite different, or they may vanish.", "With spin–orbit coupling a gap in r²SCAN+U is usually too narrow, so it needn't be nearer the real one than the gap without.", "r²SCAN+U can choose the wrong magnetic order, or give one to a crystal that really has none.", "With a U, an order of the f orbitals can distort a crystal far more than it really does."], "caution": "Some of these results are doubtful; see the notes after them.", "values": {"sites": {"Rb": {"Vzz_1e21_V_per_m2": 0.51, "asymmetry": 0.12, "isotope": "87Rb", "quadrupole_coupling_size_MHz": 1.65, "highest_NQR_line_MHz": 0.827}, "Ga": {"Vzz_1e21_V_per_m2": 1.75, "asymmetry": 0.3, "Vzz_axis": "towards a neighbouring O", "isotope": "69Ga", "quadrupole_coupling_size_MHz": 7.23, "highest_NQR_line_MHz": 3.67}, "Np1": {"Vzz_1e21_V_per_m2": null}, "Np2": {"Vzz_1e21_V_per_m2": null}, "O1": {"Vzz_1e21_V_per_m2": 6.29, "asymmetry": 0.29, "isotope": "17O", "quadrupole_coupling_size_MHz": 3.89, "highest_NQR_line_MHz": 1.15}, "O2": {"Vzz_1e21_V_per_m2": 3.32, "asymmetry": 0.91, "isotope": "17O", "quadrupole_coupling_size_MHz": 2.06, "highest_NQR_line_MHz": 0.552}, "O3": {"Vzz_1e21_V_per_m2": 6.04, "asymmetry": 0.34, "isotope": "17O", "quadrupole_coupling_size_MHz": 3.74, "highest_NQR_line_MHz": 1.1}, "O4": {"Vzz_1e21_V_per_m2": 3.61, "asymmetry": 0.45, "isotope": "17O", "quadrupole_coupling_size_MHz": 2.24, "highest_NQR_line_MHz": 0.647}}}, "structure": {"cell": {"a": 12.401, "b": 7.786, "c": 7.389, "beta": 120.56}, "sites": [["Rb", "4i", 0.3794, 0, 0.6452], ["Ga", "2a", 0, 0, 0], ["Np", "2c", 0, 0, 0.5], ["Np", "4e", 0.25, 0.25, 0], ["O", "4i", 0.0571, 0, 0.3035], ["O", "4i", 0.3255, 0, 0.0636], ["O", "8j", 0.1226, 0.1816, 0.0591], ["O", "8j", 0.1274, 0.1888, 0.6706]], "relaxed_in": "r²SCAN+U (U = 1 eV on Np)", "starting_structure": "a calculated one from the Alexandria database"}, "ground_state": {"method": "r²SCAN+U", "program": "dft", "energy_above_hull_meV_per_atom": 60, "magnetic_order": "antiferromagnetic"}, "notes_on_the_results": {"notes": ["In 10²¹ V/m², Vzz comes out as +40.6 (asymmetry 0.45) at Np1 and +31.7 (asymmetry 0.50) at Np2. That isn't given as a value, since the f shell may be partly filled, and this calculation can't be relied on for which of its orbitals are filled.", "By Löwdin's projections, Ga's p orbital along the axis of Vzz holds 0.42 electrons, and the two across it 0.43 each on average. These counts move charge from anions to cations, so they compare only between sites with like neighbours, and to about 0.03 electron. In our tests an imbalance of under 0.2 electron followed the gradient poorly.", "Where the asymmetry is near 1, Vzz's sign and axis say little.", "The remaining notes are on the crystal's structure and ground state.", "The crystal's relaxation began in space group R-3m with 18 atoms in the primitive cell, and didn't keep that symmetry.", "The electrons with a U may settle in several states, and this is the lowest that a search found in this cell."]}, "run_times": {"this_property": ["r²SCAN+U single point with electric field gradients (18 atoms, 5×5×5 k-mesh, spin-polarised): 2.4 min on 16 vCPUs (Intel Xeon).", "r²SCAN+U single point (18 atoms, 5×5×5 k-mesh, spin-polarised): 53 s on 16 vCPUs (AMD EPYC).", "Together these used 53 vCPU-minutes."]}}